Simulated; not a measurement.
{"formula": "Y2ZnTiO6", "space_group": "P2_1/c", "property": "Bader charges", "method": {"name": "r²SCAN, with Bader's analysis of the density", "program": "our DFT code", "known_error": "In our tests on over 100 crystals, our DFT code's and VASP's mean charges of an element differed by 0.01 e in the median, and by about 0.3 e at most, in perchlorates, where our DFT code's match a calculation with all the electrons."}, "notes": ["A Bader charge is not an oxidation state: in a salt it's usually smaller, and in an alloy it also counts how the atoms share the space.", "Our own script averages the atoms' charges, and gives any maximum of the density on a bond between two like atoms of a non-metal or metalloid to those atoms.", "The remaining notes are on the crystal's structure and ground state.", "In a wide-gap oxide of Ti, V, Nb, Ta, Mo or W, the gap in r²SCAN is typically 0 to 15% below the measured edge of absorption, by our tests."], "structure": {"cell": {"a": 5.293, "b": 5.632, "c": 9.241, "beta": 124.3}, "sites": [["Y", "4e", 0.2281, 0.0705, 0.7477], ["Zn", "2a", 0, 0, 0], ["Ti", "2d", 0.5, 0, 0.5], ["O", "4e", 0.1444, 0.1843, 0.4441], ["O", "4e", 0.256, 0.7053, 0.4364], ["O", "4e", 0.3753, 0.0446, 0.258]], "relaxed_in": "r²SCAN", "starting_structure": "a calculated one from the Open Quantum Materials Database"}, "values": {"mean_charges_e": {"Y": 2.24, "Zn": 1.36, "Ti": 2.31, "O": -1.36}, "mean_basin_volumes_Å3": {"Y": 12.1, "Zn": 8.5, "Ti": 6.7, "O": 12.4}}, "ground_state": {"method": "r²SCAN", "program": "our DFT code", "energy_above_hull_meV_per_atom": 24, "magnetic_order": "none"}, "run_times": {"this_property": ["Our DFT code, r²SCAN single point with Bader charges (20 atoms, 180 k-points): 11 s on 16 vCPUs (AMD EPYC)."]}}